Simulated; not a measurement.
{"title": "A matched pair for the selective deposition of Ru: RuO₄, with iPrOH as the inhibitor, on Ru(0001) and on SiO₂", "precursor": "RuO₄ [ruthenium tetroxide]", "inhibitor": "iPrOH [isopropanol]", "co-reactant": "H₂ [hydrogen]", "series": ["Selective deposition: RuO₄ [ruthenium tetroxide], after each inhibitor, on two surfaces. The first is bare Ru(0001), and the second is amorphous SiO₂ with 4.1 OH per nm²"], "method": "Plane-wave PAW DFT, on periodic slabs. Learned potentials quenched any glass and proposed the poses and paths, and r²SCAN+rVV10 refined the lowest, so it gives the structures, bond lengths and charges. The other functionals' energies are single points on those structures, with hybrids only where the slab has a gap. A lower pose or path may exist, and only a few sorts of first reaction were searched. On a layer those were up to three sorts at what is left of the surface, and one attack on the inhibitor.", "known_errors": "Such calculations failed our test of whether they predict a measured selectivity. A kinetic rule, which we fixed beforehand, turned their energies into a call of growth on one surface, on the other, or with no selectivity. It was right for 22 of 50 published cases (44%), where always saying “no selectivity” is right for 25. Of the 25 selective cases it got 6 and had 3 backwards, and it called 9 of the other 25 selective. Where all the functionals agreed it was right for 19 of 38. On 24 further cases it got 11, as does that same guess. This tests the slabs, the energies and that rule together, and says nothing of any one energy's accuracy. The simpler comparisons of rates that are given here weren't tested themselves, and neither they nor the methods' agreement should be read as a forecast of whether or where a film grows. Each surface is one small, ideal patch, which is taken to stay as it is. A rate is that of the most reactive site that was found, however scarce, so a face with few such sites can seem as reactive as one with many. Steps, grain boundaries, dirt, later reactions, the precursor's decomposition in the gas and the growth of nuclei are left out, so a ratio of first steps' rates isn't a film's selectivity. This method's transition states missed our check against measurements: r²SCAN+rVV10 put 18 of 19, mostly of small molecules on silicon and metals, lower against the gas than experiments do, and was off by 0.38 eV on average (76% of their mean size, or 3.7 decades in a rate at 250 °C), and rev-vdW-DF2 by 0.30 eV (59%). A second check judged r²SCAN+rVV10's mean errors by pass marks that we fixed beforehand. Its measurements are mostly of small molecules, and its desorptions mostly of weakly bound ones, near 200 K. The 55 free-energy barriers to desorption from metals were 22% off, mostly too high, which passes, but is no better than guessing one value for all (rev-vdW-DF2 was 30% off, mostly too low, and misses). Without Au and Ag r²SCAN+rVV10's error is 32%, which would miss. The 31 on bare oxides and graphite were 18% off, which passes (rev-vdW-DF2 was 29% off, and misses). The 20 prefactors of desorption were 1.5 decades off, mostly too high, which only just passes, but is no better than guessing one value for all. The 16 free-energy barriers to a first reaction on metals were 26% off, mostly too low, which misses (rev-vdW-DF2 was 26% off, mostly too low, and misses). The 14 free-energy barriers to a layer's decomposition on metals were 51% off, mostly too high, which misses, and is no better than guessing one value for all (rev-vdW-DF2 was 50% off, and misses). The worst was four times too high, in a perfect layer that left its fragments no free site, and 3 more layers gave no value. The 10 chances that a precursor reacts at a collision were 4.2 decades off, too high in 8, which misses, and is no better than guessing one value for all (rev-vdW-DF2 was 4.0 decades off, too high in 8, and misses). About half of those references are our estimates from the dose that saturates a face, whereas the calculation is for its best site. The 12 chances that H₂ or CH₄ reacts at a collision with a metal were 1.6 decades off, too high in 12, which passes (rev-vdW-DF2 was 1.0 decades off, too high in 10, and passes). The 43 full layers' densities were 27% off, which misses. On metals the outcome was right for 42 of 43 molecules that react on heating, and 18 of 27 that leave whole, which misses. Another 5 of its slowest cases hadn't ended. No rate was checked for a precursor of Mo, Ru or Hf, on a native oxide, or for any precursor on a layer. The SiO₂ slab isn't in its lowest form. The values here count from the slab as it was prepared, unless they say otherwise.", "definitions": "Energies are electronic ones, in eV, with no zero-point term. A binding energy, a top and a reaction energy count from the surface and the molecule apart, and are negative where they lie lower. A reaction's top is its highest saddle, or what stands in for one, and its products may lie higher still. Its barrier is that top above the whole molecule's bound state, as it's given. No barrier was searched between that state and the gas or a path's start, so the desorption barrier is taken as the binding's size. A reaction's values are those of the site where its path was followed, and its product may lie lower at another. A table of the fastest reaction's rates takes each method's own fastest at each temperature. But on a layer each reaction's way in from the gas was followed too, and gives the top where it's the harder step. A layer's loss counts from the intact layer, with any co-reactant apart. It's that of one of the better-held molecules, so a weaker one may go sooner, and the last ones later. A method that has no value for it is given r²SCAN+rVV10's in the fates. Those and the uptakes are a freshly dosed layer's, before any co-reactant. A star marks what is bound to the surface, and ·H a molecule or ligand that has taken up a hydrogen.", "rates": {"about": "Rates are by transition-state theory, from each named method's energies on r²SCAN+rVV10's structures, with a value for each temperature. The spread is the range of the methods' logarithms. rev-vdW-DF2 and optB88-vdW are close kin, so their agreement shows little. Gases are ideal, with their translation, rigid rotation, symmetry number and spin. Calculated vibrations are r²SCAN+rVV10's harmonic ones, of the whole molecule and of the surface's light atoms that it engages. A small imaginary one counts as real, and any under 50 cm⁻¹ is raised to that. Vibrations from the clean face are r²SCAN+rVV10's harmonic ones for the same sort of state without the inhibitor, so they leave out any entropy that crowding takes. Estimated vibrations come from a rule of ours, which turns a gas's rigid motions into soft vibrations and is fitted to calculated ones, so their prefactors are only typical ones. On 919 calculated states, most of them outside that fit, it misses the free energy's thermal part by 12% on average (about 13-fold in a rate at 280 °C), and by far more with bulky ligands, so it's shifted to match a like calculated state where there is one. Every site is taken to cover 0.2 nm², to match the calculated one, to ignore its neighbours and to trap each molecule that strikes it while it's empty. Desorption follows from that by detailed balance. “At once” marks a constant over kT/h, about 10¹³ s⁻¹, where this theory fails and no spread is given. A reaction's rate is how fast an unreacted site is converted for good, if that were its only reaction. A product can fall back until its by-product leaves, or until a further step uses it up, which is assumed to take a second. Only the time that a site spends unreacted is counted, so a rate can exceed that step's. A reaction with no barrier, whose product lies below the bound molecule, is taken straight from the gas, with no wait as that molecule, so its rate is an upper limit. A layer's group that leaves as a molecule counts as lost only once it's in the gas. An H atom that splits off an arriving molecule on a metal is assumed not to return. The rate includes the wait for a molecule, so it can't exceed the collisions, and methods that all reach that limit may still differ on the barrier. Tunnelling, other conformers and a weakly bound molecule's free gliding are left out, so the spread isn't the whole error. These are single steps on an ideal face, and not rates of growth.", "celsius": [150, 250, 350], "pressures_Pa": {"precursor": 10, "inhibitor": 100, "co-reactant": 100}}, "surfaces": {"Ru(0001)": {"is": "bare Ru(0001)", "work_function_eV": {"r²SCAN+rVV10": 5.15}}, "SiO₂": {"is": "amorphous SiO₂ with 4.1 OH per nm²", "note": "This is one patch of 1.5 nm² of one glass, whose sites differ from each other and from other patches'. It has strained small rings, and hollows about 5 Å deep.", "slab's_band_edges_from_the_vacuum_eV": {"r²SCAN+rVV10": {"highest_filled": -8.15, "lowest_empty": -1.93}, "HSE06-D3(BJ)": {"highest_filled": -9.09, "lowest_empty": -1.75}}}}, "precursor_on_the_clean_surfaces": {"Ru(0001)": {"cell": "1.01 nm², 64 atoms before the gas, 3×3 k-points and 540 eV", "doubts": ["Some of these results are doubtful; see the notes after them."], "whole_molecule": {"held_by": "9 bonds between its O and the face's Ru and 1 bond between its Ru and the face's Ru", "shortest_distances_Å": {"its O to the face's Ru": 2.13, "its Ru to the face's Ru": 2.78}, "its_most_stretched_bond": "Ru–O, by 17%", "bader_charge_of_the_bound_molecule_e": -1.9, "binding_energy_eV": {"r²SCAN+rVV10": -4.76, "rev-vdW-DF2": -4.09, "optB88-vdW": -4.15, "spread": "0.67 eV (14%)"}, "vibrations": "calculated", "desorption": {"log10_prefactor_per_second_at_250_C": 16.8, "log10_rate_constant_per_second": {"r²SCAN+rVV10": [-39.2, -28.5, -21.2], "rev-vdW-DF2": [-31.1, -21.9, -15.7], "optB88-vdW": [-31.9, -22.5, -16.2], "spread": [8.1, 6.6, 5.5]}}}, "fastest_reaction_by_r²SCAN+rVV10_at_250_C": {"equation": "RuO₄ → RuO₃* + O*", "doubts": ["Some of these results are doubtful; see the notes after them."], "sort": "scission of its Ru–O bond", "lengths_at_its_top_Å": {"Ru–O, parting": 2.31}, "bader_charge_of_the_gas's_atoms_at_its_end_e": -2.4, "barrier_eV": "Its top lies below the bound state that is given.", "top_eV": {"r²SCAN+rVV10": -5.26, "rev-vdW-DF2": -4.54, "optB88-vdW": -4.56, "spread": "0.72 eV (14%)"}, "reaction_energy_eV": {"r²SCAN+rVV10": -5.64, "rev-vdW-DF2": -4.83, "optB88-vdW": -4.86, "spread": "0.81 eV (14%)"}, "vibrations": "calculated", "notes_on_the_results": {"doubts": ["One of its bonds parts where no saddle was located, so its saddle is that of another stage.", "Its reaction energy is that of a lower form of the product, to which no way was calculated."]}}, "log10_rate_of_the_fastest_reaction_per_site_per_second": {"r²SCAN+rVV10": [4.3, 4.3, 4.2], "rev-vdW-DF2": [4.3, 4.3, 4.2], "optB88-vdW": [4.3, 4.3, 4.2], "spread": [0.0, 0.0, 0.0]}, "notes_on_the_results": {"doubts": ["The search for poses also met a reacted state (RuO₄ → RuO₂* + O* + O*) at about -6.7 eV in r²SCAN+rVV10, below the bound molecule and every product on the surface that is given. No path to it is given, so the molecule may be held more firmly than these values and rates suggest.", "One of its paths starts from a minimum at about -5.3 eV in r²SCAN+rVV10, which lies below the bound molecule but wasn't counted as whole. A molecule that settles there is held more firmly, and may face higher barriers, than is given."]}}, "SiO₂": {"cell": "1.45 nm², 101 atoms before the gas, 1×1 k-points and 540 eV", "whole_molecule": {"held_by": "no bond or hydrogen bond, going by distances", "shortest_distances_Å": {"its Ru to the face's O": 3.24}, "bader_charge_of_the_bound_molecule_e": -0.02, "binding_energy_eV": {"r²SCAN+rVV10": -0.64, "rev-vdW-DF2": -0.49, "optB88-vdW": -0.7, "HSE06-D3(BJ)": -0.7, "ωB97M-V": -0.62, "spread": "0.21 eV (33%)"}, "vibrations": "calculated", "desorption": {"log10_prefactor_per_second_at_250_C": 15.2, "log10_rate_constant_per_second": {"r²SCAN+rVV10": [8.9, 10.1, 10.9], "rev-vdW-DF2": [10.6, 11.5, 12.1], "optB88-vdW": [8.2, 9.5, 10.4], "HSE06-D3(BJ)": [8.2, 9.6, 10.5], "ωB97M-V": [9.1, 10.3, 11.1], "spread": [2.4, 2.0, 1.7]}}}, "fastest_reaction_by_r²SCAN+rVV10_at_250_C": {"equation": "O–H* + RuO₄ → O–RuO₃(OH)*", "doubts": ["Some of these results are doubtful; see the notes after them."], "sort": "addition of the face's O–H to its oxo ligand", "lengths_at_its_top_Å": {"O–H, parting": 1.39, "H–O, forming": 1.07, "Ru–O, forming": 2.22}, "bader_charge_of_the_gas's_atoms_at_its_end_e": -0.1, "barrier_eV": {"r²SCAN+rVV10": 1.28, "rev-vdW-DF2": 1.2, "optB88-vdW": 1.24, "HSE06-D3(BJ)": 1.5, "ωB97M-V": 1.59, "spread": "0.39 eV (30%)"}, "top_eV": {"r²SCAN+rVV10": 0.64, "rev-vdW-DF2": 0.71, "optB88-vdW": 0.53, "HSE06-D3(BJ)": 0.81, "ωB97M-V": 0.97, "spread": "0.44 eV (69%)"}, "reaction_energy_eV": {"r²SCAN+rVV10": 0.51, "rev-vdW-DF2": 0.62, "optB88-vdW": 0.41, "HSE06-D3(BJ)": 0.64, "ωB97M-V": 0.67, "spread": "0.26 eV (51%)"}, "vibrations": "calculated", "log10_prefactor_per_second_at_250_C": 11.0, "notes_on_the_results": {"doubts": ["By r²SCAN+rVV10 at 250 °C its product mostly falls back, so its rate rests on the assumed further step, and would be higher if that is quicker."]}}, "log10_rate_of_the_fastest_reaction_per_site_per_second": {"r²SCAN+rVV10": [-19.1, -17.8, -16.9], "rev-vdW-DF2": [-20.4, -18.8, -17.7], "optB88-vdW": [-17.9, -16.8, -16.0], "HSE06-D3(BJ)": [-20.7, -19.1, -17.9], "ωB97M-V": [-21.1, -19.4, -18.2], "spread": [3.2, 2.6, 2.2]}}}, "inhibitor_on_the_clean_surfaces": {"Ru(0001)": {"cell": "1.01 nm², 64 atoms before the gas, 3×3 k-points and 540 eV", "whole_molecule": {"held_by": "1 bond between its O and the face's Ru", "shortest_distances_Å": {"its O to the face's Ru": 2.24}, "bader_charge_of_the_bound_molecule_e": 0.02, "binding_energy_eV": {"r²SCAN+rVV10": -1.09, "rev-vdW-DF2": -0.89, "optB88-vdW": -0.94, "spread": "0.20 eV (18%)"}, "vibrations": "calculated", "desorption": {"log10_prefactor_per_second_at_250_C": 16.6, "log10_rate_constant_per_second": {"r²SCAN+rVV10": [4.5, 6.8, 8.4], "rev-vdW-DF2": [6.9, 8.8, 10.0], "optB88-vdW": [6.3, 8.3, 9.6], "spread": [2.4, 2.0, 1.6]}}}, "fastest_reaction_by_r²SCAN+rVV10_at_250_C": {"equation": "iPrOH → OiPr* + H*, by O–H scission", "sort": "scission of its O–H bond", "lengths_at_its_top_Å": {"O–H, parting": 1.42}, "bader_charge_of_the_gas's_atoms_at_its_end_e": -0.78, "barrier_eV": {"r²SCAN+rVV10": 0.75, "rev-vdW-DF2": 0.7, "optB88-vdW": 0.76, "spread": "0.06 eV (8%)"}, "vibrations": "calculated and estimated", "log10_prefactor_per_second_at_250_C": 12.7}, "log10_rate_of_the_fastest_reaction_per_site_per_second": {"r²SCAN+rVV10": [5.5, 5.4, 5.2], "rev-vdW-DF2": [5.3, 4.8, 4.3], "optB88-vdW": [5.2, 4.7, 4.2], "spread": [0.3, 0.7, 1.0]}, "other_reactions": [{"equation": "iPrOH → C₃H₇O* + H*, by C–H scission", "doubts": ["Some of these results are doubtful; see the notes after them."], "notes_on_the_results": {"doubts": ["Its reaction energy is that of a lower form of the product, to which no way was calculated."]}}]}, "SiO₂": {"cell": "1.45 nm², 101 atoms before the gas, 1×1 k-points and 540 eV", "whole_molecule": {"held_by": "1 hydrogen bond between its O and the face's H and 1 hydrogen bond between its H and the face's O", "shortest_distances_Å": {"its O to the face's H": 1.59, "its H to the face's O": 1.89}, "bader_charge_of_the_bound_molecule_e": 0.05, "binding_energy_eV": {"r²SCAN+rVV10": -1.09, "rev-vdW-DF2": -1.05, "optB88-vdW": -1.22, "HSE06-D3(BJ)": -1.11, "ωB97M-V": -1.06, "spread": "0.17 eV (16%)"}, "vibrations": "calculated", "desorption": {"log10_prefactor_per_second_at_250_C": 17.3, "log10_rate_constant_per_second": {"r²SCAN+rVV10": [5.5, 7.8, 9.3], "rev-vdW-DF2": [5.9, 8.1, 9.6], "optB88-vdW": [3.9, 6.5, 8.2], "HSE06-D3(BJ)": [5.2, 7.5, 9.1], "ωB97M-V": [5.8, 8.0, 9.5], "spread": [2.0, 1.6, 1.4]}}}, "fastest_reaction_by_r²SCAN+rVV10_at_250_C": {"equation": "OH* + iPrOH → OiPr* + H₂O", "sort": "condensation of its O–H with the face's O–H group", "lengths_at_its_top_Å": {"O–H, parting": 1.16, "Si–O, forming": 1.79, "H–O, forming": 1.2}, "barrier_eV": {"r²SCAN+rVV10": 1.44, "rev-vdW-DF2": 1.44, "optB88-vdW": 1.55, "HSE06-D3(BJ)": 1.63, "ωB97M-V": 1.59, "spread": "0.19 eV (13%)"}, "reaction_energy_with_the_by_product_in_the_gas_eV": {"r²SCAN+rVV10": -0.15, "rev-vdW-DF2": -0.14, "optB88-vdW": -0.22, "HSE06-D3(BJ)": -0.16, "ωB97M-V": -0.19, "spread": "0.08 eV (53%)"}, "desorption_barrier_of_the_by_product_eV": "The products lie under 0.1 eV higher apart than where the path ended, which may be a strained state.", "vibrations": "calculated", "log10_prefactor_per_second_at_250_C": 11.5}, "log10_rate_of_the_fastest_reaction_per_site_per_second": {"r²SCAN+rVV10": [-3.1, -3.1, -2.7], "rev-vdW-DF2": [-3.6, -3.6, -3.1], "optB88-vdW": [-3.8, -2.9, -2.5], "HSE06-D3(BJ)": [-4.0, -4.3, -4.1], "ωB97M-V": [-4.0, -3.9, -4.1], "spread": [0.9, 1.4, 1.6]}, "other_reactions": [{"equation": "iPrOH → OiPr* + H*, by O–H scission, opening one of the face's Si–O bonds", "doubts": ["Some of these results are doubtful; see the notes after them."], "notes_on_the_results": {"doubts": ["At 250 °C its product mostly falls back.", "A stretch of its way has no located saddle, and a higher one may lie there.", "A path with a saddle 0.37 eV lower was passed over, for its poorer product or its other stages."]}}]}}, "inhibitor_layers": {"Ru(0001)": {"form": "a layer of C₃H₇O from iPrOH, held by O–Ru bonds (iPrOH → C₃H₇O* + ½ H₂)", "molecules_in_the_cell": 6, "molecules_per_nm2": 3.8, "height_Å": 4.6, "bonds_to_the_face": {"O–Ru": {"for_each_molecule": 3.0, "mean_Å": 2.17}}, "share_of_the_face_hidden_from_above": 0.88, "widest_opening_from_above_Å": 2.4, "widest_opening_with_one_missing_Å": 3.6, "energy_of_adding_the_first_eV": {"r²SCAN+rVV10": -1.24, "rev-vdW-DF2": -1.09, "optB88-vdW": -1.18, "spread": "0.15 eV (12%)"}, "loss_by_heat": {"equation": "C₃H₇O* → C₃H₆O + H*", "doubts": ["Some of these results are doubtful; see the notes after them."], "top_eV": {"r²SCAN+rVV10": 0.93, "rev-vdW-DF2": 0.89, "optB88-vdW": 0.92, "spread": "0.04 eV (4%)"}, "reaction_energy_with_the_by_product_in_the_gas_eV": {"r²SCAN+rVV10": 1.16, "rev-vdW-DF2": 0.92, "optB88-vdW": 1.09, "spread": "0.24 eV (21%)"}, "vibrations": "calculated", "log10_rate_per_molecule_per_second": {"r²SCAN+rVV10": [4.2, 5.9, 7.1], "rev-vdW-DF2": [4.6, 6.3, 7.4], "optB88-vdW": [4.2, 5.9, 7.1], "spread": [0.4, 0.4, 0.3]}, "notes_on_the_results": {"doubts": ["A stretch of its way has no located saddle, and a higher one may lie there.", "The layer is crowded, in that its weakest molecule gains 0.4 eV less than a lone one in r²SCAN+rVV10. Any one molecule's loss can relieve that, so a fast loss may only thin the layer."]}}}, "SiO₂": {"form": "a layer of C₃H₇O and H from iPrOH, held by O–Si bonds, in which each molecule has opened one of the face's own bonds (iPrOH → C₃H₇O* + H*)", "doubts": ["Some of these results are doubtful; see the notes after them."], "molecules_in_the_cell": 2, "molecules_per_nm2": 1.4, "height_Å": 3.8, "bonds_to_the_face": {"O–Si": {"for_each_molecule": 1.0, "mean_Å": 1.61}}, "hydrogen_bonds": {"the face's O–H to its O": {"for_each_molecule": 0.5, "mean_Å": 1.75}}, "share_of_the_face_hidden_from_above": 0.33, "widest_opening_from_above_Å": 7.3, "widest_opening_with_one_missing_Å": 10.6, "face's_protons_left_in_the_cell": {"O–H": 8}, "energy_of_adding_the_first_eV": {"r²SCAN+rVV10": -1.43, "rev-vdW-DF2": -1.35, "optB88-vdW": -1.52, "HSE06-D3(BJ)": -1.41, "ωB97M-V": -1.42, "spread": "0.17 eV (12%)"}, "notes_on_the_results": {"doubts": ["By r²SCAN+rVV10 this form wouldn't be taken up in 100 s at 100 Pa and then stay for a second, between 100 and 300 °C, so the layer may not form.", "The layer that we call full hides 33% of the face, not counting the face's own groups, and has an opening 7.3 Å wide. One more molecule can be added, and only our criterion on its energy stops the layer there.", "Its first molecule's energy is -1.43 eV in r²SCAN+rVV10, where the separate calculation of its reactions on the clean face gave -0.89, at another site or in another pose or cell.", "The layer with a hole lies 0.8 eV above the best packing of as many molecules, and one of its face's atoms is 3.2 Å from its place on the clean face. So the hole may be more reactive than a site that was never filled."]}}}, "precursor_on_a_full_layer": {"Ru(0001)": {"note": "These take the layer as given, though r²SCAN+rVV10 doesn't show it to stay at 150 or 250 or 350 °C.", "cell": "1.57 nm², with 166 atoms in the slab and its layer, 2×2 k-points and a cutoff of 540 eV", "doubts": ["Some of these results are doubtful; see the notes after them."], "not_searched": ["No further reaction was searched, since in the learned potential the precursor reacts freely with the face itself."], "whole_molecule": {"held_by": "bonding of its O to the face's Ru and bonding of its Ru to the face's Ru", "shortest_distances_Å": {"its O to the face's Ru": 1.93}, "height_of_its_Ru_above_the_undisturbed_layer's_highest_heavy_atom_Å": -1.2, "bader_charge_of_the_bound_molecule_e": -1.71, "binding_energy_eV": {"r²SCAN+rVV10": -4.68, "rev-vdW-DF2": -4.04, "optB88-vdW": -4.17, "spread": "0.64 eV (14%)"}, "vibrations": "estimated", "desorption": {"log10_prefactor_per_second_at_250_C": 17.2, "log10_rate_constant_per_second": {"r²SCAN+rVV10": [-38.0, -27.4, -20.3], "rev-vdW-DF2": [-30.3, -21.2, -15.1], "optB88-vdW": [-31.9, -22.5, -16.1], "spread": [7.7, 6.2, 5.2]}}}, "fastest_reaction_by_r²SCAN+rVV10_at_250_C": {"equation": "RuO₄ → RuO₃* + O*", "doubts": ["Some of these results are doubtful; see the notes after them."], "sort": "scission of its Ru–O bond", "reaction_energy_eV": {"r²SCAN+rVV10": -5.62, "rev-vdW-DF2": -4.89, "optB88-vdW": -4.99, "spread": "0.73 eV (13%)"}, "vibrations": "from the clean face and estimated", "notes_on_the_results": {"doubts": ["No barrier was found on the path to its product, so its rate is an upper limit.", "That nothing hinders its way from the gas is the learned potential's finding alone.", "The search moved inhibitors by up to 1.5 Å across the face, and the energies include that. No barrier to those moves was calculated, so the layer may block more than this shows."]}}, "log10_rate_of_the_fastest_reaction_per_site_per_second": {"r²SCAN+rVV10": [4.3, 4.3, 4.2], "rev-vdW-DF2": [4.3, 4.3, 4.2], "optB88-vdW": [4.3, 4.3, 4.2], "spread": [0.0, 0.0, 0.0]}, "other_reactions": [{"equation": "RuO₄ → its products* (Ru–O parted)", "doubts": ["Some of these results are doubtful; see the notes after them."], "r²SCAN+rVV10": {"reaction_energy_eV": -5.0}, "notes_on_the_results": {"doubts": ["No barrier was found.", "That nothing hinders its way from the gas is the learned potential's finding alone."]}}], "notes_on_the_results": {"doubts": ["The search moved inhibitors by up to 1.5 Å across the face, and the energies include that. No barrier to those moves was calculated, so the layer may block more than this shows."]}}, "SiO₂": "It wasn't calculated, since this layer isn't shown to stay at any of these temperatures, by any of the methods."}, "precursor_on_a_layer_with_one_molecule_missing": {"Ru(0001)": {"note": "These take the layer as given, though r²SCAN+rVV10 doesn't show it to stay at 150 or 250 or 350 °C.", "cell": "1.57 nm², with 155 atoms in the slab and its layer, 2×2 k-points and a cutoff of 540 eV", "not_searched": ["No further reaction was searched, since in the learned potential the precursor reacts freely with the face itself."], "whole_molecule": {"held_by": "bonding of its O to the face's Ru and bonding of its Ru to the face's Ru", "shortest_distances_Å": {"its O to the face's Ru": 1.94}, "height_of_its_Ru_above_the_undisturbed_layer's_highest_heavy_atom_Å": -0.9, "bader_charge_of_the_bound_molecule_e": -1.51, "binding_energy_eV": {"r²SCAN+rVV10": -4.66, "rev-vdW-DF2": -4.09, "optB88-vdW": -4.25, "spread": "0.57 eV (12%)"}, "vibrations": "estimated", "desorption": {"log10_prefactor_per_second_at_250_C": 17.7, "log10_rate_constant_per_second": {"r²SCAN+rVV10": [-37.6, -27.0, -19.8], "rev-vdW-DF2": [-30.9, -21.5, -15.3], "optB88-vdW": [-32.7, -23.1, -16.5], "spread": [6.7, 5.5, 4.5]}}}, "fastest_reaction_by_r²SCAN+rVV10_at_250_C": {"equation": "RuO₄ → its products* (Ru–O parted)", "doubts": ["Some of these results are doubtful; see the notes after them."], "sort": "the reaction of a pose as DFT relaxed it", "reaction_energy_eV": {"r²SCAN+rVV10": -5.95, "rev-vdW-DF2": -5.21, "optB88-vdW": -5.28, "spread": "0.74 eV (12%)"}, "vibrations": "estimated", "notes_on_the_results": {"doubts": ["No barrier was found on the path to its product, so its rate is an upper limit.", "That nothing hinders its way from the gas is the learned potential's finding alone."]}}, "log10_rate_of_the_fastest_reaction_per_site_per_second": {"r²SCAN+rVV10": [4.3, 4.3, 4.2], "rev-vdW-DF2": [4.3, 4.3, 4.2], "optB88-vdW": [4.3, 4.3, 4.2], "spread": [0.0, 0.0, 0.0]}, "other_reactions": [{"equation": "RuO₄ → RuO₃* + O*", "doubts": ["Some of these results are doubtful; see the notes after them."], "r²SCAN+rVV10": {"top_eV": -5.53, "reaction_energy_eV": -5.58}, "notes_on_the_results": {"doubts": ["Its saddle wasn't followed down to the reactants and the products."]}}]}, "SiO₂": "It wasn't calculated, since this layer isn't shown to stay at any of these temperatures, by any of the methods."}, "comparison": {"about": "These are calculated steps on ideal slabs, and no forecast of whether or where a film grows, even where the methods agree. A rule that we built on such steps called 22 of 50 published cases of selective deposition rightly (44%), where always saying “no selectivity” gets 25. What follows comes from the same states as the rates above. The precursor's uptake is how often an empty site gains it for at least a second. Where the bound molecule stays that long, every collision is assumed to count, less any that a calculated saddle before that state turns back. Otherwise it's the collisions times the chance of its likeliest reaction that leaves its central atom there. It has a range where a product can fall back or carry that atom off, or where the whole molecule, if it ignored its neighbours, would fill most sites but leaves within a second, as the further step that uses that state up takes a second or no time. Where r²SCAN+rVV10 has a by-product leave within that second, its calculated exit is the further step, and gives no range. By our own criterion the inhibitor stays where a lone molecule takes the layer's form within 100 s at 100 Pa, and then can't return to the gas within a second. A form that loses an H to a metal, or an acidic one to a bare metallic nitride's N or a metal's adsorbed O (whose hop to the metal is assumed), stays instead unless it's over 0.2 eV uphill in free energy, with that H adsorbed or gone as H₂ at 0.1 Pa, and always where we lack the H's energy. The layer is then taken to be complete, unless heat removes one of its molecules, or takes one over the top of a scission on a metal (other than a β hydrogen's), within a second, which may only thin it, and the precursor then has no rate. Nor has it where a form that wouldn't last crosses such a top, or loses one of two fragments other than H, sooner than it returns to the gas. Otherwise, where no form stays the surface is taken to be clean, though a few molecules may still break there, and where only another form does, whose layer wasn't calculated, the precursor has no rate. A layer is full by our own cut-off on what a further molecule gains, and a missing molecule's site is as it was before the inhibitor came. Further bonds, cross-links and reactions of a molecule's leftover ligands are left out, and only a few sorts of loss were searched. A form that has given off a by-product is assumed not to return, though on a hydroxylated oxide it might, by taking a neighbouring OH's proton.", "the_inhibitor's_fate": {"Ru(0001)": {"r²SCAN+rVV10": ["thins or decomposes", "thins or decomposes", "thins or decomposes"], "rev-vdW-DF2": ["thins or decomposes", "thins or decomposes", "thins or decomposes"], "optB88-vdW": ["thins or decomposes", "thins or decomposes", "thins or decomposes"]}, "SiO₂": {"r²SCAN+rVV10": ["doesn't stay by the paths that were found", "doesn't stay by the paths that were found", "has no known fate (its layer's energies and a lone molecule's disagree)"], "rev-vdW-DF2": ["doesn't stay by the paths that were found", "doesn't stay by the paths that were found", "has no known fate (its layer's energies and a lone molecule's disagree)"], "optB88-vdW": ["doesn't stay by the paths that were found", "has no known fate (its layer's energies and a lone molecule's disagree)", "has no known fate (its layer's energies and a lone molecule's disagree)"], "HSE06-D3(BJ)": ["doesn't stay by the paths that were found", "doesn't stay by the paths that were found", "doesn't stay by the paths that were found"], "ωB97M-V": ["doesn't stay by the paths that were found", "doesn't stay by the paths that were found", "doesn't stay by the paths that were found"]}}, "log10_of_the_precursor's_uptake_on_Ru(0001)_over_that_on_SiO₂": {"without the inhibitor": {"r²SCAN+rVV10": ["11.3 to 23.4", "10.0 to 22.0", "9.1 to 21.1"], "rev-vdW-DF2": ["12.2 to 24.7", "10.7 to 23.1", "9.6 to 21.9"], "optB88-vdW": ["10.1 to 22.2", "9.0 to 21.1", "8.2 to 20.3"], "spread": [2.5, 2.0, 1.6]}}, "at_250_C": {"the inhibitor": "By r²SCAN+rVV10, on Ru(0001) the inhibitor thins or decomposes, and on SiO₂ it doesn't stay by the paths that were found. On Ru(0001) heat removes a better-held molecule of the layer in very roughly 10^-6 s (C₃H₇O* → C₃H₆O + H*, +1.2 eV). What that leaves can differ from the calculated gap. On SiO₂ the inhibitor would react in about 10^3.1 s, so a longer dose or a slightly lower barrier would leave some of it. By optB88-vdW, on SiO₂ it has no known fate (its layer's energies and a lone molecule's disagree).", "without the inhibitor": "By r²SCAN+rVV10, on Ru(0001) the precursor binds by 4.8 eV and stays, and is assumed to be taken up at every collision, which is an upper limit, as any barrier on its way in is left out. On SiO₂ the precursor is taken up by reacting (O–H* + RuO₄ → O–RuO₃(OH)*), at under 10^-10 s⁻¹, or at about 10^-6 s⁻¹ if that product, which can fall back, is used up at once. Its calculated uptake is at least tenfold faster on Ru(0001) by all 3 methods."}}, "run_times": {"about": "Measured hours of all the calculations that this pair draws on, most of which other records share. A card is a GPU.", "programs": ["dft", "dft", "PET-MAD-S 1.6.0", "simple-dftd3 1.7"], "r²SCAN+rVV10": {"core_hours": 1295.33}, "rev-vdW-DF2": {"core_hours": 249.6}, "optB88-vdW": {"core_hours": 197.97}, "HSE06-D3(BJ)": {"core_hours": 6.9, "card_hours": 0.07}, "ωB97M-V": {"core_hours": 10.0, "card_hours": 0.13}, "searches, and other runs": {"core_hours": 575.37, "card_hours": 0.18}}}